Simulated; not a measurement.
{"formula": "Ba2YIn2Bi4", "space_group": "C2/m", "property": "orbital make-up of the electronic states", "method": {"name": "r²SCAN+rVV10, with Löwdin's projections of the states", "program": "our DFT code", "known_error": "In our tests on 61 crystals, our DFT code and VASP agreed within 0.05 eV on a centre and 1 point on a share nine times in ten, but another choice of orbitals often changes a share by 10 to 60% of itself, and typically moves a centre by 0.1 eV, or by 0.3 for an early metal's d and 0.7 for a metal's p."}, "notes": ["Our DFT code projects the states on free atoms' orbitals, made orthogonal by Löwdin's method, and our own script averages over energy, so counts and shares are approximate.", "A shell's centre is the mean energy of the middle 80% of its filled states, over all its element's atoms, and its marks are the means around their 10% and 90% points. Its count includes its share of the bonds, so a formally empty shell has one too.", "Energies are from the Fermi level, and states are counted down to −17 eV. A shell may have gaps between its marks, so its centre is a mean and needn't be a level. Weight in a distant band can pull a mark far out, and the centre too.", "Densities of states are of both spins, and are converged to about 5%, except beside narrow peaks and in dips. Those at the Fermi level are averaged over about 0.1 eV, so beside a steep edge they take in its tail.", "The rest of the states lies in shells that aren't named, such as most elements' outer s, or in no orbital, as between the atoms. Most metals' empty p shells aren't projected on, so their neighbours' counts and shares take in part of that weight.", "The empty d shell of Ba is projected on for the shares, and not for the counts.", "The d shells of Ba and Y are wide enough to take in part of the neighbours' states, so their weight in the filled states and at the Fermi level can be too high.", "These states are calculated without spin–orbit coupling, which would split Ba 5p, Bi 6p and In 5p."], "structure": {"cell": {"a": 17.402, "b": 4.729, "c": 8.24, "beta": 112.67}, "sites": [["Ba", "4i", 0.1285, 0, 0.6003], ["Y", "2a", 0, 0, 0], ["In", "4i", 0.3343, 0, 0.0243], ["Bi", "4i", 0.1995, 0, 0.2166], ["Bi", "4i", 0.4886, 0, 0.7317]], "relaxed_in": "r²SCAN+rVV10", "starting_structure": "a calculated one from the Alexandria database"}, "values": {"filled_shells": {"Ba 5p": {"electrons_per_atom": 6.0, "centre_eV": -14.48, "lower_mark_eV": -14.6, "upper_mark_eV": -14.2}, "Y 4d": {"electrons_per_atom": 1.9, "centre_eV": null, "lower_mark_eV": null, "upper_mark_eV": -0.6}, "In 5s": {"electrons_per_atom": 1.4, "centre_eV": -5.39, "lower_mark_eV": -8.9, "upper_mark_eV": -0.9}, "In 5p": {"electrons_per_atom": 1.9, "centre_eV": null, "lower_mark_eV": null, "upper_mark_eV": -1.5}, "Bi 6s": {"electrons_per_atom": 1.7, "centre_eV": -11.03, "lower_mark_eV": -11.7, "upper_mark_eV": -8.1}, "Bi 6p": {"electrons_per_atom": 3.9, "centre_eV": -2.44, "lower_mark_eV": -4.9, "upper_mark_eV": -0.9}}, "states_at_the_fermi_level_per_eV_per_atom": 0.31, "mean_states_per_eV_per_atom_in_ranges_from_the_fermi_level": {"−1.5 to 0 eV": 0.31, "−0.3 to 0 eV": 0.37, "0 to 0.3 eV": 0.24, "0 to 1.5 eV": 0.58}, "shares_at_the_fermi_level_percent": {"Bi 6p": 40, "In 5s": 18, "Ba 5d": 15, "Y 4d": 11, "In 5p": 10, "Bi 6s": 2, "the rest": 5}, "states_at_the_fermi_level_per_eV_per_atom_of_its_element": {"Ba 5d": 0.21, "Y 4d": 0.31, "In 5s": 0.26, "In 5p": 0.13, "Bi 6s": 0.016, "Bi 6p": 0.28}}, "ground_state": {"method": "r²SCAN+rVV10", "program": "our DFT code", "energy_above_hull_meV_per_atom": 44, "magnetic_order": "none"}, "notes_on_the_results": {"notes": ["Part of Y 4d lies far down, among the s bands, which pull its lower mark down to −8.8 eV, and can pull its centre too, which comes out at −2.56 eV, so neither is given as a value.", "Part of In 5p lies far down, among the s bands, which pull its lower mark down to −11.3 eV, and can pull its centre too, which comes out at −3.99 eV, so neither is given as a value.", "Within 1.5 eV of the Fermi level the density of states, per eV and atom and averaged over about 0.1 eV, is highest (0.92) at +1.25 eV. Within 1.5 eV of the Fermi level it is lowest (0.23) at +0.15 eV."]}, "run_times": {"this_property": ["Our DFT code, r²SCAN+rVV10 single point with density of states, 2 runs (9 atoms, 320 k-points, 2,025-point k-mesh for the density of states): 99 s to 1.7 min each on 16 vCPUs (AMD EPYC).", "Of these, the runs added for the analysis of the shells (methods run: r²SCAN+rVV10) used 27 vCPU-minutes.", "Of these, the runs added for the analysis of the Fermi level (methods run: r²SCAN+rVV10) used 26 vCPU-minutes.", "A calculation may also rest on runs that weren't added for it."]}}